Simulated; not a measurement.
{"formula": "MnZr2TaO8", "space_group": "C2/m", "property": "refractive index and optical absorption", "method": {"name": "r²SCAN+U by independent particles, moved to HSE06's gap, without excitons, local fields, phonons or spin–orbit coupling", "program": "dft", "known_error": "We have no test on magnets, and in our tests on 54 other crystals with direct gaps over 1.2 eV, it missed the refractive index measured below the gap by 3% on average."}, "notes": ["In a magnet one shift for all transitions is crude, and those within an ion's own shell, which colour many such crystals, are missing.", "The onsets share the error of HSE06's gap. In our tests on 44 magnetic insulators of 3d metals, HSE06 missed the measured gap, mostly an edge of absorption, by 0.7 eV on average, and was usually too wide.", "Coordinates of k are in the reciprocal axes of the conventional cell.", "The remaining notes are on the crystal's structure and ground state.", "In our tests on oxides, the gap in r²SCAN with a U missed measured ones by 0.5 eV on average, and was about as often too wide as too narrow.", "r²SCAN+U can choose the wrong magnetic order, or give one to a crystal that really has none."], "caution": "The crystal's structure or ground state is in some doubt; see the notes after the results.", "values": {"refractive_index_at_long_wavelengths": 2.14, "electronic_permittivity": 4.6, "refractive_index_at_589_nm": 2.21, "refractive_index_at_589_nm_by_polarisation": {"at 24° from a": 2.09, "along b": 2.2, "at 27° from c": 2.34}, "birefringence_at_long_wavelengths": 0.206, "birefringence_at_589_nm": 0.243, "abbe_number": 20, "onset_of_direct_absorption_at_1_per_μm_eV": 3.03, "onset_above_band_gap_eV": 0.35, "onset_of_direct_absorption_at_10_per_μm_eV": 5.1, "direct_absorption_at_589_nm_per_μm": 0, "efficiency_of_an_ideal_solar_cell_0.5_μm_thick_by_direct_absorption_percent": 3.5}, "structure": {"cell": {"a": 6.813, "b": 6.64, "c": 6.401, "beta": 92.61}, "sites": [["Mn", "2a", 0, 0, 0], ["Zr", "4i", 0.4939, 0, 0.2451], ["Ta", "2c", 0, 0, 0.5], ["O", "4g", 0, 0.2953, 0], ["O", "4h", 0, 0.2986, 0.5], ["O", "4i", 0.1769, 0, 0.252], ["O", "4i", 0.205, 0, 0.7226]], "relaxed_in": "r²SCAN+U (U = 1.7 eV on Mn)", "starting_structure": "a calculated one from the Alexandria database"}, "ground_state": {"method": "r²SCAN+U", "program": "dft", "energy_above_hull_meV_per_atom": 56, "magnetic_order": "ferromagnetic", "kind_of_order_is_decided_in_this_method": false}, "notes_on_the_results": {"notes": ["Every transition is moved up by 1.37 eV, which makes the least direct gap 2.97 eV, as in HSE06. The band gap in HSE06 is 2.69 eV, and without phonons nothing is absorbed between the two.", "The transition across r²SCAN+U's least direct gap, at a point near k = (0.83, 0, 0.26), is weak: its Kane energy 2|p|²/m is 0.04 eV, as a mean over polarisations. No transition at that point up to 3.0 eV higher has a mean Kane energy of 1 eV.", "Some polarisation reaches 1 per μm at 3.01 eV, and at 4.23 eV all of them do, a spread of 1.22 eV. The first polarisation lies along b and the last at 26° from a, 90° apart. In between, the strongest absorption falls back to 1.2 per μm, at 3.60 eV.", "Up to 10 eV, the mean ε₂, smoothed, has peaks of 0.83 at 3.3 eV, 1.0 at 4.3 eV and 6.7 at 6.5 eV.", "The mean indices, the absorption, its onsets and the efficiency are from n and k averaged over the three principal polarisations, whose permittivities are the eigenvalues of the complex tensor. The electronic permittivity is the mean of those eigenvalues in the static limit, and so needn't be the mean index squared.", "Sunlight (AM1.5G) offers 4.1 mA/cm² above the band gap of 2.69 eV, of which a film 500 nm thick on a mirror, with no reflection at its front, absorbs 1.6 by direct transitions. With only the radiative loss of a perfect absorber with that gap, a film's efficiency would be 3.5%.", "The remaining notes are on the crystal's structure and ground state.", "The magnetic order is undecided, since the lowest states are too close to rank with confidence."]}, "run_times": {"this_property": ["HSE06 single point with band energies (12 atoms, 75 k-points, bands at 9 k-points, spin-polarised): 53 s on 16 vCPUs (AMD EPYC).", "r²SCAN+U single point with independent-particle optics, 2 runs (12 atoms, 256 k-points, spin-polarised): 34 s (1 k-point for the optics, 37 empty bands) and 3.9 min (54 empty bands) on 16 vCPUs (AMD EPYC).", "Together these used 85 vCPU-minutes."]}}